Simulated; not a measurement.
{"formula": "Cu2SeBr3", "space_group": "C2/m", "property": "band gap", "method": {"name": "HSE06, without phonons or spin–orbit coupling", "program": "dft", "known_error": "In our tests HSE06 left no gap in two magnets that are measured to have one of about 1 eV or more."}, "notes": ["The calculation keeps the crystal's symmetry, so it could miss a gap that needs orbitals or charges to order, or atoms to pair.", "The remaining notes are on the crystal's structure and ground state.", "r²SCAN binds monovalent Cu in halides too weakly against divalent Cu and the metal, by 0.3 to 0.5 eV for each Cu atom in our tests against measurement. So it makes the real CuCl, CuBr and CuI unstable, and halides with less Cu too stable.", "Without a U, r²SCAN+rVV10 can turn an insulating oxide or halide with moments into a metal.", "r²SCAN+rVV10 can give a metal moments that are too large, or that the real one lacks, and can choose the wrong order."], "caution": "The crystal's structure or ground state is in some doubt; see the notes after the results.", "structure": {"cell": {"a": 13.755, "b": 3.774, "c": 12.564, "beta": 102.98}, "sites": [["Cu", "4i", 0.1425, 0, 0.1148], ["Cu", "4i", 0.2236, 0, 0.4015], ["Se", "4i", 0.4154, 0, 0.9965], ["Br", "4i", 0.0726, 0, 0.2702], ["Br", "4i", 0.1629, 0, 0.5744], ["Br", "4i", 0.3184, 0, 0.1629]], "relaxed_in": "r²SCAN+rVV10", "starting_structure": "a calculated one from the Alexandria database"}, "values": {"band_gap_eV": 0.0, "sizes_of_the_largest_moments_within_atomic_spheres_μB": {"Cu": 0.34, "Br": 0.1}}, "ground_state": {"method": "r²SCAN+rVV10", "program": "dft", "energy_above_hull_meV_per_atom": 90, "band_gap_eV": 0.0, "magnetic_order": "ferromagnetic", "kind_of_order_is_decided_in_this_method": false}, "notes_on_the_results": {"notes": ["Neither spin has a gap at the Fermi level in HSE06.", "The remaining notes are on the crystal's structure and ground state.", "The crystal's relaxation moved far from the starting structure.", "The magnetic order is undecided, since the lowest states are too close to rank with confidence."]}, "run_times": {"this_property": ["HSE06 single point with band energies (12 atoms, 60 k-points, bands at 8 k-points, spin-polarised): 3.7 min on 16 vCPUs (Intel Xeon).", "PBEsol+U single point (12 atoms, 15 k-points, spin-polarised): 15 s on 4 vCPUs (Intel Xeon).", "HSE06 single point (12 atoms, 60 k-points, spin-polarised): 2.6 min on 16 vCPUs (Intel Xeon).", "Together these used 1.7 vCPU-hours."]}}